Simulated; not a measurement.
{"formula": "V4Mo3Ru", "space_group": "P4/mmm", "property": "optical response and colour of a metal", "method": {"name": "r²SCAN", "program": "dft", "known_error": "In our tests on 21 metals, its reflectance near 633 nm missed the measured one by 4 percentage points in the median, but by 19 to 28 in copper, TiN and AuAl₂, and in an earlier test by 38 in VN."}, "notes": ["The spectrum is that of independent particles, without local fields or spin–orbit coupling. The free electrons' damping isn't calculated, but taken as 0.1 eV. The transitions between bands are smeared by 0.1 eV, and their lifetimes, which would smooth peaks and dips, are left out.", "A reflectance is a flat surface's at normal incidence, and the colour is that of its mirror reflection in daylight. They and ε are means over polarisations. The film is free-standing and has that mean ε, and the sunlight is AM1.5G. The sphere is far smaller than the wavelength, and a value for a range is a mean over photon energy. The dip is the lowest clear local minimum from 390 to 750 nm, and its place is only rough.", "The lowest plasmon is taken as the first energy at which ε₁ rises through zero with an ε₂ under 2, or under 5 if that zero is sharp. The strongest peak of energy loss can lie far higher. Over 8 eV ε₁ often grazes zero, so the plasmon can be many eV wide, and another zero could have counted. Its energy hasn't been tested against measurement."], "structure": {"cell": {"a": 4.299, "c": 6.07}, "sites": [["V", "4i", 0, 0.5, 0.2512], ["Mo", "1a", 0, 0, 0], ["Mo", "1b", 0, 0, 0.5], ["Mo", "1c", 0.5, 0.5, 0], ["Ru", "1d", 0.5, 0.5, 0.5]], "relaxed_in": "r²SCAN", "starting_structure": "a guess, made by putting other elements into another crystal's structure, and relaxing or resizing it with learned potentials"}, "values": {"unscreened_plasma_energy_of_free_electrons_eV": 6.21, "polarisation_of_plasmon_and_onset": "none, as they are those of the mean ε", "lowest_plasmon_eV": 11.07, "interband_onset_eV": null, "reflectance_percent": {"450 nm": 57, "550 nm": 60, "633 nm": 61, "650 nm": 61}, "permittivity_at_633_nm": {"ε1": -0.45, "ε2": 32}, "dip_in_reflectance": {"wavelength_nm": 440, "reflectance_percent": 57}, "interband_ε2": {"0.5 eV": 88, "0.75 eV": 45, "1 eV": 47, "1.25 eV": 42, "1.5 eV": 33, "2 eV": 32, "3 eV": 27, "5 eV": 13}, "plasmonic_quality_−ε1/ε2_at_633_nm": 0.01, "colour_CIELAB": {"L*": 82, "a*": 1, "b*": 3, "C*": 3}, "sunlight_absorbed_by_an_opaque_piece_percent": 34, "daylight_through_a_10_nm_film_percent": 14, "width_of_hyperbolic_range_eV": 0.0, "absorption_of_a_small_sphere_in_water_um2_per_um3": {"400 to 700 nm": 9.1, "700 to 1350 nm": 3.6}, "mean_interband_ε2_from_800_to_2500_nm": 47}, "ground_state": {"method": "r²SCAN", "program": "dft", "energy_above_hull_meV_per_atom": 0, "magnetic_order": "none"}, "notes_on_the_results": {"notes": ["The free electrons' plasma energy is 6.21 eV (6.2 across c and 6.3 along c). The mean ε₁ first rises through zero at 2.42 eV, but with an ε₂ of 26 that is too damped to count as a plasmon. The lowest zero that is sharp, or has little loss, is the plasmon at 11.07 eV.", "Up to 8 eV, the mean ε₂ of the transitions between bands has a local peak of 4.0 at 7.6 eV. It is already over 1 at 0.3 eV, the lowest energy that is looked at, so no onset is given. A clear window, in which it stays under 1 just above the plasmon, is looked for only where the plasmon lies under 5 eV.", "The absorption of a small sphere of it in water has no strong, clear peak between 0.5 and 5 eV, but rises to 32 μm² per μm³ by 5 eV. The sphere's plasmon needs ε₁ near −3.5 and a small ε₂.", "From 2.36 eV to 2.50 eV, ε₁ is negative for one polarisation and positive for another, and that is the widest of several such stretches. But to count as hyperbolic it has to be larger in size than ε₂ in both, and no such range is 0.05 eV wide. Within that stretch it comes nearest at 2.45 eV, where ε is 0.84 + 26i across c and −0.79 + 26i along c."]}, "run_times": {"this_property": ["r²SCAN single point with independent-particle optics (8 atoms, 490 k-points, 245-point k-mesh for the optics, 132 bands, k·p interpolation between the k-points): 59 s on 4 vCPUs (AMD EPYC)."]}}